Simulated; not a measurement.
{"formula": "Fe2P", "space_group": "Pnma", "property": "magnetocrystalline anisotropy and orbital moments", "method": {"name": "r²SCAN with spin–orbit coupling, in the projected form, by second variation, summed by tetrahedra, without the spins' canting", "program": "dft", "known_error": "On 20 ferromagnetic metals in our tests, given their measured structures and orders, it had the measured easy direction for 16 and the anisotropy constant within a factor of two for 10, but another order can reverse its sign. r²SCAN has no unique form for spins that can tilt. On 60 random magnets with small cells, in the DFT code but with smearing, older PAW data and coarser k-meshes, the spin–orbit part in its multicollinear form, which we trust less, differed from the projected form's by a median of 21%, and had the other sign for 6."}, "notes": ["The anisotropy field is 2K/M, the magnetic hardness is √(K/μ₀M²), and the bound on the energy product is for a coercivity as large as that field.", "The anisotropy is for 0 K, and includes the dipolar energy. We haven't tested the orbital moments against measurements.", "An element's sites are numbered as they come in the structure.", "The remaining notes are on the crystal's structure and ground state.", "r²SCAN puts the magnetic metals Cr, Fe and Co too low in energy beside many of their compounds, so one that has been made can seem unstable, most of all where that element is among its competing phases.", "r²SCAN can give a metal moments that are too large, or that the real one lacks, and can choose the wrong order."], "values": {"anisotropy_constant_MJ_per_m3": 0.79, "anisotropy_energy_meV_per_magnetic_atom": 0.16, "easy_axis": "b", "hard_axis": "c", "direction_is_clear_of_the_k_point_error": true, "anisotropy_field_T": 1.8, "magnetic_hardness_parameter": 0.93, "bound_on_the_energy_product_kJ_per_m3": 228, "spin_magnetisation_T": 1.07, "orbital_moments_μB": {"spins along b": {"Fe1": 0.058, "Fe2": 0.011}, "spins along a": {"Fe1": 0.052, "Fe2": 0.004}}}, "measured": ["Measured on Fe2P (hexagonal, P-62m): magnetic anisotropy constant 2.3 MJ/m³ (4.2 K).", "Measured on Fe2P (P-62m): magnetic anisotropy constant 2.32 MJ/m³ (at 4.2 K, by magnetisation measurements, on a single crystal).", "Measured on Fe2P (P-62m): net moment 0.98 μB/atom (by magnetisation measurements, on a single crystal).", "Measured on Fe2P (P-62m): saturation moment per atom 0.98 μB (single crystal, 4.2 K, magnetization along the principal axes)."], "structure": {"cell": {"a": 5.948, "b": 3.422, "c": 6.542}, "sites": [["Fe", "4c", 0.0226, 0.25, 0.1642], ["Fe", "4c", 0.146, 0.25, 0.5665], ["P", "4c", 0.278, 0.25, 0.8739]], "relaxed_in": "r²SCAN", "starting_structure": "a calculated one from the Materials Cloud three-dimensional crystals database, as copied in the data set Massive Atomic Diversity"}, "ground_state": {"method": "r²SCAN", "program": "dft", "energy_above_hull_meV_per_atom": 7, "magnetic_order": "ferromagnetic"}, "notes_on_the_results": {"notes": ["Spin–orbit coupling is added to the collinear state by second variation. In r²SCAN the spin moments within atomic spheres are Fe1 2.72, Fe2 0.49 μB. The magnetic atoms are taken to be those of Fe1.", "The easiest direction is b. Spins along a cost 0.164 meV per magnetic atom more, and along c, the hardest, 0.260. The barrier between the first two is K = 0.79 MJ/m³, to within about 0.03 from the k-points and how they are summed.", "In meV per magnetic atom, the energy along a less that along b is made of +0.144 from spin–orbit coupling in second variation with smearing, +0.012 from removing the smearing and +0.007 from the dipolar fields between the atoms (without a sample's shape). Half the change in each element's spin–orbit energy is Fe +0.146, P −0.004. That splits what two elements cause together equally between them, and would add up to the first part if second order were exact.", "Orbital moments are means over a site's atoms, projected on orthogonalised (Löwdin) atomic orbitals, in second variation, and positive where parallel to the atom's spin.", "The dipolar part is summed over the spin density of the run without spin–orbit coupling. It leaves out each atom's field on itself, taking an atom to be all the points that lie nearest to it.", "In its projected form, r²SCAN sees the spin density only along the direction that is being tested, so a tilt of the spins away from that direction has no exchange field. Symmetry lets the spins cant when they lie along some of these directions. The projected form leaves out the energy of that canting, which can exceed the whole anisotropy, and reverse its sign.", "The finest k-mesh has 3,024 points. The directions' energies are summed on it by tetrahedra, which have no smearing but converge more slowly with the k-mesh. The density, the spin and orbital moments and the elements' shares have a Gaussian smearing of 0.1 eV. The PAW data and the cutoff, of 561 eV, are the defaults of the DFT code."]}, "run_times": {"this_property": ["r²SCAN single point (12 atoms, 378 k-points, spin-polarised): 26 s on 4 vCPUs (Intel Xeon).", "NumPy and SciPy, dipolar sum over the spin density: 4 s on 4 vCPUs (Intel Xeon).", "r²SCAN single point with force-theorem magnetic anisotropy, continued from the converged state (12 atoms, 378 k-points, 3,024-point k-mesh for the non-self-consistent bands, spin-polarised): 6.3 min on 4 vCPUs (Intel Xeon).", "Together these used 27 vCPU-minutes."]}}